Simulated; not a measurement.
{"material": "amorphous Ge₄₀Si₈Se₅₂", "family": "selector and phase-change alloys", "design": {"base": "Se", "second": "Si", "second_percent": 8, "third": "Ge", "third_percent": 40, "fourth": null, "fourth_percent": 0}, "nominal_atomic_percent": {"Ge": 40.0, "Se": 52.0, "Si": 8.0}, "method": "One cell of this glass, which learned potentials quenched from the melt and DFT then relaxed. One cell's values scatter about the glass's. The melts were cooled under a load, which was chosen to bring six trial glasses near their measured densities. So fast a quench leaves more disorder than a real glass has, and the composition may really crystallise or unmix. VASP then calculated the cells in r²SCAN+rVV10 at one k-point, without spin. A cell counts as relaxed if no force is over 0.15 eV/Å. A learned potential proposes how the ions follow a strain or a field, and directions in which it slides are pinned. That can leave one cell's modulus a fifth too high. The moduli are Voigt's averages, an upper bound. Neighbours are counted within 0.4 Å of the sum of their covalent radii but not across four-membered rings, and their means are over the atoms. The mean bond length averages each kind of bond's median. The formation energy is from the elements' crystals and molecules, whose runs had their own cutoff and k-meshes, with no correction. The electrons' responses are plain r²SCAN's. The spectrum is of independent electrons on a finer mesh, with the empty bands raised by HSE06's shift. Tauc's line is fitted where α is 100,000 to 400,000 per cm. The index is at 1550 nm, from that spectrum alone. The index leaves out the defects' absorption, below the Tauc gap or under 0.25 eV in r²SCAN. A nearly gapless cell's index can be a fifth from the others'.", "check_against_measurements": {"summary": "Against measurements on chalcogenide films and glasses, this method's mean error, and its root-mean-square error in a change, were: density 3% low and 4% (32 cases, and 1 with no value); Young's modulus 14% low and 20% (32 cases); index 7% high and 11% (18 cases); dielectric constant κ 4% high and 24% (8 cases, and 2 with no value); Tauc gap 22% low and 29% (27 cases). Over amorphous materials of all sorts, they were 1% high and 2% for 50 bond lengths, and 1% high and 13% for 53 coordination numbers. Between like materials the Tauc gap did no better than predicting no change. There were too few cases to judge dielectric constant κ. No formation energy or thermal conductivity was compared.", "properties": {"density": {"bar": "met", "least_change_taken_as_resolved": "10%"}, "Young's modulus": {"bar": "missed, with an error in a change of 20%, against a bar of 13% and 44% for predicting no change", "least_change_taken_as_resolved": "22%"}, "refractive index": {"bar": "missed, with an error in a change of 11%, against a bar of 3.5% and 22% for predicting no change", "least_change_taken_as_resolved": "13%"}, "mean bond length": {"bar": "missed, with an error in a change of 2.7% among films, against a bar of 2% and 22% for predicting no change", "least_change_taken_as_resolved": "4%"}, "mean coordination number": {"bar": "missed, with an error in a change of 13% (15% among films), against a bar of 10% and 69% for predicting no change", "least_change_taken_as_resolved": "17%"}}, "failed": {"Tauc gap, between like materials": "an error in a change of 29%, against a bar of 9% and 24% for predicting no change"}}, "atoms_in_the_cell": {"Ge": 40, "Se": 52, "Si": 8}, "density_g_per_cm3": 4.376, "youngs_modulus_gpa": 21.507, "mean_coordination": 2.94, "mean_bond_length_angstrom": 2.454, "formation_energy_ev_per_atom": -0.168, "static_dielectric_constant": 14.701, "refractive_index": 3.096, "tauc_gap_ev": 1.066, "bulk_modulus_gpa": 20.405, "shear_modulus_gpa": 8.12, "electronic_dielectric_constant": 8.694, "hse06_gap_between_levels_at_gamma_ev": 0.942, "failures": [], "structure_from_the_learned_potential": {"cubic_cell_side_angstrom": 13.942, "positions_angstrom": {"Ge": [[4.614, 13.743, 13.447], [8.872, 7.103, 11.39], [6.546, 12.033, 5.854], [8.805, 3.968, 0.336], [6.338, 6.438, 3.093], [3.904, 3.433, 4.417], [13.784, 10.977, 3.775], [3.512, 2.002, 7.639], [2.083, 4.814, 5.668], [8.881, 4.622, 10.515], [9.903, 1.87, 5.816], [4.005, 9.642, 7.431], [1.966, 3.371, 0.499], [7.042, 2.171, 3.26], [13.11, 9.589, 11.838], [2.538, 9.002, 5.494], [10.63, 12.513, 13.906], [5.722, 11.186, 2.288], [0.162, 0.444, 1.79], [2.274, 11.387, 0.324], [1.934, 11.746, 9.663], [3.578, 13.56, 8.703], [11.814, 11.459, 5.446], [0.597, 5.37, 1.512], [5.192, 11.788, 7.942], [10.392, 0.823, 2.001], [6.387, 0.452, 4.987], [0.291, 7.402, 13.415], [9.949, 1.6, 12.829], [13.124, 2.392, 4.285], [6.875, 12.607, 13.521], [9.012, 9.445, 5.273], [3.93, 3.342, 1.957], [6.067, 10.366, 12.526], [3.073, 9.007, 0.861], [12.059, 12.687, 10.538], [9.25, 2.918, 2.566], [7.622, 1.544, 6.806], [2.665, 6.873, 2.11], [10.681, 9.999, 8.591]], "Se": [[12.724, 5.01, 8.035], [12.785, 8.557, 9.521], [3.526, 7.07, 4.419], [13.659, 5.599, 11.846], [9.076, 7.983, 8.914], [1.084, 2.45, 6.684], [8.743, 13.385, 12.238], [0.275, 4.735, 3.919], [12.455, 2.183, 1.744], [3.216, 3.993, 12.483], [13.589, 8.812, 2.712], [7.78, 6.278, 0.871], [3.934, 12.697, 1.778], [1.069, 0.738, 3.884], [5.797, 10.229, 4.452], [11.053, 5.07, 0.193], [13.315, 12.159, 1.611], [10.935, 3.331, 10.923], [10.461, 6.961, 3.486], [6.252, 4.164, 4.525], [10.539, 8.764, 0.448], [12.061, 0.232, 12.663], [10.947, 10.765, 11.755], [7.984, 0.31, 8.821], [0.492, 2.428, 10.335], [1.572, 1.028, 13.902], [4.679, 5.63, 1.379], [9.181, 4.481, 8.087], [6.12, 3.16, 7.803], [0.335, 11.823, 11.538], [7.721, 12.344, 1.806], [6.66, 10.889, 9.673], [5.576, 9.196, 0.945], [11.306, 9.077, 6.332], [2.513, 9.216, 9.391], [4.667, 0.79, 10.554], [10.385, 0.046, 4.334], [4.06, 1.096, 5.277], [8.748, 11.552, 6.587], [11.498, 1.49, 7.571], [0.577, 7.997, 6.391], [2.243, 10.93, 4.153], [10.366, 10.771, 3.446], [2.323, 5.159, 9.109], [5.813, 2.084, 1.202], [10.159, 3.885, 4.591], [0.383, 11.579, 7.706], [3.849, 11.517, 12.277], [2.621, 7.823, 12.759], [5.674, 7.943, 7.446], [7.131, 3.14, 11.397], [6.4, 7.307, 11.054]], "Si": [[11.336, 8.874, 2.581], [9.986, 6.707, 1.26], [0.495, 9.376, 8.168], [6.507, 1.832, 9.661], [0.623, 3.75, 8.486], [1.476, 4.385, 11.12], [6.874, 8.624, 9.278], [11.127, 3.478, 8.608]]}}, "structure_relaxed_by_dft": {"cubic_cell_side_angstrom": 14.003, "positions_angstrom": {"Ge": [[4.637, 13.983, 13.55], [8.602, 7.236, 11.466], [6.483, 12.079, 5.915], [8.778, 3.895, 0.412], [6.239, 6.401, 3.156], [3.858, 3.36, 4.421], [13.801, 11.026, 3.756], [3.637, 2.053, 7.624], [2.125, 4.799, 5.732], [8.934, 4.728, 10.622], [10.029, 1.863, 5.954], [3.942, 9.581, 7.353], [1.884, 3.405, 0.527], [7.062, 2.112, 3.274], [13.429, 9.785, 11.806], [2.479, 9.014, 5.418], [10.678, 12.538, 13.898], [5.83, 11.314, 2.27], [0.131, 0.503, 1.825], [2.399, 11.436, 0.297], [2.278, 11.662, 9.846], [3.499, 13.764, 8.825], [11.885, 11.442, 5.538], [0.442, 5.431, 1.561], [4.959, 11.818, 7.914], [10.447, 0.786, 2.129], [6.436, 0.45, 5.07], [0.486, 7.67, 13.363], [9.905, 1.628, 12.779], [13.211, 2.432, 4.415], [6.839, 12.713, 13.544], [8.996, 9.51, 5.341], [3.872, 3.333, 1.968], [6.249, 10.375, 12.604], [3.212, 9.077, 0.829], [12.112, 12.776, 10.595], [9.296, 2.907, 2.679], [7.763, 1.449, 6.902], [2.594, 6.941, 2.061], [10.84, 10.121, 8.653]], "Se": [[12.789, 5.024, 8.042], [12.929, 8.671, 9.533], [3.432, 7.029, 4.369], [13.781, 5.747, 11.967], [9.09, 8.166, 9.077], [1.091, 2.426, 6.74], [8.797, 13.389, 12.272], [0.325, 4.763, 3.97], [12.473, 2.229, 1.827], [3.168, 3.953, 12.551], [13.568, 8.915, 2.571], [7.703, 6.21, 0.977], [3.978, 12.772, 1.808], [1.061, 0.765, 3.93], [5.885, 10.313, 4.397], [10.921, 5.142, 0.076], [13.395, 12.264, 1.617], [11.047, 3.497, 11.033], [10.538, 6.962, 3.469], [6.222, 4.074, 4.551], [10.393, 8.811, 0.478], [12.048, 0.299, 12.704], [11.156, 10.768, 11.849], [8.074, 0.218, 8.927], [0.356, 2.46, 10.456], [1.524, 1.064, 13.989], [4.598, 5.632, 1.367], [9.227, 4.584, 8.199], [6.234, 3.046, 7.89], [0.374, 12.088, 11.518], [7.795, 12.504, 1.803], [6.458, 10.918, 9.621], [5.711, 9.268, 0.968], [11.288, 9.086, 6.405], [2.645, 8.673, 9.191], [4.786, 0.773, 10.663], [10.648, 0.08, 4.476], [4.074, 1.038, 5.298], [8.7, 11.61, 6.651], [11.528, 1.511, 7.808], [0.445, 8.099, 6.253], [2.224, 10.898, 4.006], [10.406, 10.818, 3.501], [2.31, 5.054, 9.187], [5.769, 2.077, 1.229], [10.106, 3.898, 4.738], [0.765, 11.527, 7.727], [4.011, 11.616, 12.393], [2.837, 7.951, 12.727], [5.859, 8.118, 7.143], [7.267, 3.109, 11.488], [6.231, 7.161, 10.705]], "Si": [[11.309, 8.921, 2.57], [9.907, 6.731, 1.28], [0.681, 9.329, 8.158], [6.617, 1.762, 9.768], [0.587, 3.689, 8.547], [1.43, 4.404, 11.202], [6.819, 8.689, 9.136], [11.176, 3.564, 8.729]]}}, "run_times": ["melt and quench on a learned NEP in LAMMPS, and an anneal on PET-MAD-S 1.6, 6 runs (100 atoms): 733 to 1,246 s each on 4 vCPUs (AMD EPYC, Intel Xeon).", "r²SCAN+rVV10 relaxation in VASP, 6 runs (100 atoms): 449 to 1,359 s each on 16 vCPUs (AMD EPYC, Intel Xeon).", "r²SCAN response to a field in VASP, 3 runs (100 atoms): 1,723 to 2,166 s each on 16 vCPUs (AMD EPYC).", "r²SCAN+rVV10 force constants in VASP, 3 runs (100 atoms): 600 to 848 s each on 16 vCPUs (AMD EPYC, Intel Xeon).", "r²SCAN+rVV10 elastic constants in VASP, 6 runs (100 atoms): 704 to 3,212 s each on 16 vCPUs (AMD EPYC, Intel Xeon).", "HSE06 levels in VASP, 4 runs (100 atoms): 108 to 271 s each on 16 vCPUs (AMD EPYC, Intel Xeon).", "r²SCAN optical spectrum in VASP, 4 runs (100 atoms): 506 to 848 s each on 16 vCPUs (AMD EPYC).", "r²SCAN response to a field in VASP, with no result: 85 s on 16 vCPUs (AMD EPYC)."]}